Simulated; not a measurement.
{"formula": "HfTiBiAs", "space_group": "P-6m2", "property": "orbital make-up of the electronic states", "method": {"name": "r²SCAN, with Löwdin's projections of the states", "program": "our DFT code", "known_error": "In our tests on 61 crystals, our DFT code and VASP agreed within 0.05 eV on a centre and 1 point on a share nine times in ten, but another choice of orbitals often changes a share by 10 to 60% of itself, and typically moves a centre by 0.1 eV, or by 0.3 for an early metal's d and 0.7 for a metal's p."}, "notes": ["Our DFT code projects the states on free atoms' orbitals, made orthogonal by Löwdin's method, and our own script averages over energy, so counts and shares are approximate.", "A shell's centre is the mean energy of the middle 80% of its filled states, over all its element's atoms, and its marks are the means around their 10% and 90% points. Its count includes its share of the bonds, so a formally empty shell has one too.", "Energies are from the Fermi level, and states are counted down to −17 eV. A shell may have gaps between its marks, so its centre is a mean and needn't be a level. Weight in a distant band can pull a mark far out, and the centre too.", "Densities of states are of both spins, and are converged to about 5%, except beside narrow peaks and in dips. Those at the Fermi level are averaged over about 0.1 eV, so beside a steep edge they take in its tail.", "The rest of the states lies in shells that aren't named, such as most elements' outer s, or in no orbital, as between the atoms. Most metals' empty p shells aren't projected on, so their neighbours' counts and shares take in part of that weight.", "These states are calculated without spin–orbit coupling, which would split Bi 6p and Hf 5d."], "values": {"filled_shells": {"Hf 5d": {"electrons_per_atom": 3.2, "centre_eV": -2.84, "lower_mark_eV": null, "upper_mark_eV": -0.5}, "Ti 3d": {"electrons_per_atom": 3.0, "centre_eV": -1.96, "lower_mark_eV": -5.5, "upper_mark_eV": -0.3}, "Bi 6s": {"electrons_per_atom": 1.6, "centre_eV": -11.31, "lower_mark_eV": -12.2, "upper_mark_eV": -9.3}, "Bi 6p": {"electrons_per_atom": 3.6, "centre_eV": -2.94, "lower_mark_eV": -5.2, "upper_mark_eV": -1.1}, "As 4s": {"electrons_per_atom": 1.5, "centre_eV": -12.07, "lower_mark_eV": -12.9, "upper_mark_eV": -10.4}, "As 4p": {"electrons_per_atom": 3.8, "centre_eV": -4.17, "lower_mark_eV": -5.7, "upper_mark_eV": -2.7}}, "states_at_the_fermi_level_per_eV_per_atom": 0.33, "mean_states_per_eV_per_atom_in_ranges_from_the_fermi_level": {"−1.5 to 0 eV": 0.52, "−0.3 to 0 eV": 0.43, "0 to 0.3 eV": 0.29, "0 to 1.5 eV": 0.86}, "shares_at_the_fermi_level_percent": {"Ti 3d": 62, "Hf 5d": 29, "Bi 6p": 3, "As 4p": 2, "the rest": 4}, "states_at_the_fermi_level_per_eV_per_atom_of_its_element": {"Hf 5d": 0.39, "Ti 3d": 0.82, "Bi 6s": 0.006, "Bi 6p": 0.043, "As 4s": 0.001, "As 4p": 0.021}}, "structure": {"cell": {"a": 3.865, "c": 13.094}, "sites": [["Hf", "2g", 0, 0, 0.3481], ["Ti", "2h", "1/3", "2/3", 0.1435], ["Bi", "1a", 0, 0, 0], ["Bi", "1d", "1/3", "2/3", 0.5], ["As", "2i", "2/3", "1/3", 0.239]], "relaxed_in": "r²SCAN", "starting_structure": "a calculated one from the Open Quantum Materials Database"}, "ground_state": {"method": "r²SCAN", "program": "our DFT code", "energy_above_hull_meV_per_atom": 42, "magnetic_order": "none"}, "notes_on_the_results": {"notes": ["Part of Hf 5d lies far down, among the s bands, which pull its lower mark down to −8.5 eV, so that isn't given as a value.", "Within 1.5 eV of the Fermi level the density of states, per eV and atom and averaged over about 0.1 eV, is highest (1.82) at +1.25 eV. Within 1.5 eV of the Fermi level it is lowest (0.28) at +0.15 eV."]}, "run_times": {"this_property": ["Our DFT code, r²SCAN single point with density of states (8 atoms, 363 k-points, 2,000-point k-mesh for the density of states): 63 s on 4 vCPUs (AMD EPYC)."]}}